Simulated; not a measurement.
{"formula": "Nb3Te2", "space_group": "I4/mmm", "property": "electron–phonon coupling and superconductivity", "method": {"name": "Harmonic phonons and their coupling to the electrons by linear response in PBEsol, with spin–orbit coupling, and then the isotropic Eliashberg equations, with an assumed μ* of 0.13, the conventional value (arXiv:cond-mat/9604124), which we take at the phonons' root mean square energy", "program": "dft", "known_error": "In our tests on 11 heavy superconductors it gave 0.4 to 3.4 times the measured transition temperatures, and typically 0.8 times."}, "notes": ["The mesh of phonons stands for a supercell 15 Å wide. The electrons' smearing of 0.4 eV, with which the phonons were calculated, can hide a weak charge-density wave. For the sums over the Fermi surface, the phonons and their coupling were interpolated onto a much denser mesh.", "Our own script gets the gap at 0 K, which is Δ and not 2Δ, from the isotropic transition by Mitrović's fit, the coherence length from that gap, and the penetration depth from λ and the plasma energy, as means over directions for a crystal without defects.", "It's in PBEsol since we don't run r²SCAN's linear response with spin–orbit coupling."], "caution": "Some of these results are doubtful; see the notes after them.", "values": {"electron_phonon_coupling_lambda": 0.43, "lambda_by_the_element_that_moves": {"Nb": 0.25, "Te": 0.18}, "three_lowest_branches_share_of_lambda_percent": 26, "most_strongly_coupled_share_of_the_zone_that_gives_half_of_lambda_percent": 37, "superconducting_temperature_K": 0.45, "superconducting_temperature_at_other_mu_star_K": {"0.10": 0.96, "0.16": 0.17}, "superconducting_temperature_anisotropic_K": 0.55, "superconducting_temperature_by_mcmillans_formula_K": 0.53, "superconducting_temperature_by_allen_and_dynes_formula_K": 0.54, "superconducting_gap_meV": 0.069, "london_penetration_depth_nm": 57, "coherence_length_nm": 1100, "sommerfeld_coefficient_with_phonon_enhancement_mJ_per_K2_per_mol_of_formula_units": 8.5, "states_of_both_spins_at_fermi_level_per_eV_per_atom": 0.51, "plasma_energy_eV": 4.1, "root_mean_square_fermi_speed_1e6_m_per_s": 0.53, "coupling_weighted_logarithmic_mean_phonon_energy_meV": 15, "coupling_weighted_root_mean_square_phonon_energy_meV": 18, "lambda_times_mean_square_phonon_energy_meV2": 140, "phonon_energy_below_which_half_of_lambda_lies_meV": 18, "highest_phonon_energy_meV": 33}, "structure": {"cell": {"a": 3.503, "c": 18.376}, "sites": [["Nb", "2a", 0, 0, 0], ["Nb", "4e", 0, 0, 0.4179], ["Te", "4e", 0, 0, 0.1623]], "relaxed_in": "r²SCAN+rVV10", "starting_structure": "a calculated one from the Open Quantum Materials Database"}, "ground_state": {"method": "r²SCAN+rVV10", "program": "dft", "energy_above_hull_meV_per_atom": 0, "magnetic_order": "none"}, "notes_on_the_results": {"notes": ["The values aren't for the structure given, but for the one to which it relaxes again in PBEsol without dispersion forces or spin–orbit coupling, where its volume is 2.5% smaller.", "The anisotropic transition temperature is from equations that let the gap vary over the Fermi surface, and follow the density of states away from the Fermi level. At a quarter of that temperature, the middle 90% of the states at the Fermi level have gaps of 0.051 to 0.107 meV, a spread of 75% of their mean. With a transition under 1 K, that spread is unsure, and isn't among the values.", "With an eighth of the points on the mesh for the Fermi surface, λ comes out 1% higher, and the transition within 0.1 K. The full mesh's density of states is within 3% of the converged one. The phonons' own mesh wasn't refined. The phonons were calculated directly at none of the wavevectors that would double the primitive cell, so an instability there could be missed."]}, "run_times": {"this_property": ["PBEsol single point (5 atoms, 100 k-points): 5 s on 4 vCPUs (Intel Xeon Platinum 8488C).", "PBEsol relaxation, 2 runs (5 atoms): 5 s (324 k-points, 7 steps) and 10 s (800 k-points, 6 steps) on 4 vCPUs.", "PBEsol+SOC DFPT electron–phonon coupling with its ground state, Boltzmann resistivity and Eliashberg equations (5 atoms, 200 k-points, 25-point q-mesh, 5,400-point fine k- and q-mesh): 24 min on 60 vCPUs (Intel Xeon).", "Together these used 24 vCPU-hours."]}}